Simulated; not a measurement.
{"material": "amorphous Al₉₅Zr₅ oxide", "family": "amorphous high-κ oxides", "design": {"base": "Al", "second": "Zr", "second_percent": 5, "third": null, "third_percent": 0, "fourth": null, "fourth_percent": 0, "nitrogen": 0}, "nominal_atomic_percent": {"Al": 37.62, "O": 60.4, "Zr": 1.98}, "method": "One cell of this glass, which learned potentials quenched from the melt and DFT then relaxed. One cell's values scatter about the glass's. Springs kept the hot anions from pairing. So fast a quench leaves more disorder than a real glass has, and the composition may really crystallise or unmix. VASP then calculated the cells in r²SCAN+rVV10 at one k-point, without spin. A cell counts as relaxed if no force is over 0.15 eV/Å. A learned potential proposes how the ions follow a strain or a field, and directions in which it slides are pinned. That can leave one cell's modulus a fifth too high. The moduli are Voigt's averages, an upper bound. Neighbours are counted within 1.32 times the cation's usual distance to its three nearest anions, and their means are over the cations. The mean bond length averages each kind of bond's median. The formation energy is from the elements' crystals and molecules, whose runs had their own cutoff and k-meshes, with no correction. The electrons' responses are plain r²SCAN's. The spectrum is of independent electrons on a finer mesh, with the empty bands raised by HSE06's shift. Tauc's line is fitted where α is 30,000 to 100,000 per cm, and no gap is given where it ends well below the cells' lowest transitions. The index is at 633 nm, from ε∞ in a finite field, with that spectrum's dispersion.", "check_against_measurements": {"summary": "Against measurements on dense films and bulk glasses of oxides and oxynitrides, this method's mean error, and its root-mean-square error in a change, were: density 1% low and 5% (45 cases); Young's modulus 18% low and 21% (29 cases); index 1% high and 3% (34 cases); dielectric constant κ 3% low and 37% (76 cases); Tauc gap 13% low and 23% (31 cases, and 1 with no value). Over amorphous materials of all sorts, they were 1% high and 2% for 50 bond lengths, and 1% high and 13% for 53 coordination numbers. No formation energy or thermal conductivity was compared.", "properties": {"density": {"bar": "met", "least_change_taken_as_resolved": "12%"}, "Young's modulus": {"bar": "missed, with an error in a change of 21% (23% among films), against a bar of 11% and 64% for predicting no change", "least_change_taken_as_resolved": "26%"}, "refractive index": {"bar": "missed, with an error in a change of 4.1% among films, against a bar of 3.5% and 19% for predicting no change", "least_change_taken_as_resolved": "7%"}, "dielectric constant κ": {"bar": "missed, with an error in a change of 37% (45% among films), against a bar of 15% and 90% for predicting no change", "least_change_taken_as_resolved": "57%"}, "Tauc gap": {"bar": "missed, with an error in a change of 23%, against a bar of 9% and 39% for predicting no change", "least_change_taken_as_resolved": "26%"}, "mean bond length": {"bar": "missed, with an error in a change of 2.7% among films, against a bar of 2% and 22% for predicting no change", "least_change_taken_as_resolved": "4%"}, "mean coordination number": {"bar": "missed, with an error in a change of 13% (15% among films), against a bar of 10% and 69% for predicting no change", "least_change_taken_as_resolved": "17%"}}}, "atoms_in_the_cell": {"Al": 38, "O": 61, "Zr": 2}, "density_g_per_cm3": 3.154, "youngs_modulus_gpa": 151.358, "mean_coordination": 4.425, "mean_bond_length_angstrom": 1.816, "formation_energy_ev_per_atom": -3.24, "bulk_modulus_gpa": 112.226, "shear_modulus_gpa": 59.346, "failures": [], "structure_from_the_learned_potential": {"cubic_cell_side_angstrom": 10.474, "positions_angstrom": {"Al": [[4.888, 8.047, 8.283], [1.947, 1.566, 7.128], [2.724, 6.726, 10.469], [7.768, 6.901, 8.251], [10.271, 3.051, 1.81], [7.859, 5.61, 5.333], [0.959, 9.632, 0.534], [9.242, 0.156, 1.663], [7.169, 10.031, 7.634], [9.03, 8.351, 6.138], [3.826, 3.198, 9.059], [4.816, 3.553, 1.673], [0.934, 1.593, 4.399], [2.151, 6.498, 4.863], [9.082, 5.402, 2.398], [3.251, 3.643, 5.013], [3.819, 8.829, 5.3], [7.393, 3.432, 0.749], [2.695, 5.751, 7.558], [2.39, 1.971, 1.317], [0.295, 7.639, 8.665], [4.153, 0.126, 7.795], [6.109, 3.84, 4.186], [1.697, 5.525, 2.383], [6.625, 2.347, 8.271], [8.693, 7.987, 0.558], [3.675, 9.47, 0.414], [6.071, 5.988, 9.98], [1.126, 4.332, 9.864], [10.255, 5.091, 7.263], [4.513, 1.171, 3.714], [6.436, 9.367, 2.283], [5.276, 5.05, 7.119], [10.37, 8.051, 3.067], [7.441, 1.609, 3.045], [1.276, 9.397, 6.268], [8.615, 2.844, 5.76], [9.327, 10.474, 4.825]], "O": [[3.773, 2.96, 0.311], [1.011, 1.931, 2.692], [8.804, 1.95, 1.794], [1.023, 2.944, 0.466], [9.535, 6.441, 8.243], [8.864, 4.313, 1.043], [1.27, 5.659, 0.532], [9.134, 4.54, 6.008], [7.602, 6.933, 10.156], [6.554, 7.842, 3.124], [6.287, 4.876, 5.663], [8.478, 0.153, 3.339], [2.223, 8.081, 5.725], [7.884, 5.251, 3.647], [4.72, 9.149, 6.777], [8.187, 9.912, 6.133], [5.326, 3.529, 8.215], [5.115, 4.778, 3.038], [2.056, 2.383, 5.518], [0.134, 9.491, 2.117], [6.019, 0.474, 3.028], [8.401, 0.028, 8.742], [5.976, 4.594, 0.519], [6.717, 8.386, 8.179], [3.715, 10.288, 4.382], [0.013, 3.968, 8.573], [3.681, 2.251, 2.549], [2.497, 4.896, 3.997], [0.688, 10.395, 4.957], [3.319, 1.775, 8.205], [2.492, 10.366, 7.016], [9.754, 1.826, 4.973], [4.863, 8.893, 1.553], [9.313, 7.096, 1.989], [1.257, 5.728, 6.421], [2.272, 8.389, 0.438], [4.292, 6.586, 7.403], [0.155, 4.556, 2.743], [2.67, 4.522, 8.927], [1.216, 6.966, 3.39], [10.45, 8.647, 7.205], [4.239, 9.518, 9.218], [6.565, 5.642, 8.294], [10.25, 0.51, 0.171], [3.315, 6.128, 1.635], [7.889, 9.475, 1.157], [7.995, 7.007, 6.356], [3.627, 4.525, 6.468], [0.355, 1.368, 7.684], [5.874, 0.791, 7.807], [4.766, 2.693, 4.721], [2.476, 0.315, 0.696], [3.967, 7.24, 4.416], [4.579, 6.941, 9.888], [1.913, 6.944, 8.742], [8.079, 2.38, 7.317], [9.601, 8.501, 4.545], [6.419, 2.806, 2.127], [7.404, 2.653, 4.491], [10.201, 8.405, 10.125], [7.509, 2.468, 9.793]], "Zr": [[4.912, 6.823, 2.772], [9.452, 1.583, 9.035]]}}, "structure_relaxed_by_dft": {"cubic_cell_side_angstrom": 10.476, "positions_angstrom": {"Al": [[4.885, 8.059, 8.29], [1.919, 1.554, 7.153], [2.744, 6.743, 0.011], [7.768, 6.91, 8.261], [10.291, 3.054, 1.811], [7.867, 5.628, 5.323], [0.974, 9.651, 0.528], [9.26, 0.168, 1.663], [7.155, 10.039, 7.623], [9.03, 8.346, 6.133], [3.811, 3.199, 9.062], [4.854, 3.5, 1.667], [0.919, 1.591, 4.396], [2.164, 6.476, 4.863], [9.122, 5.43, 2.378], [3.196, 3.626, 5.052], [3.841, 8.78, 5.291], [7.407, 3.465, 0.704], [2.69, 5.761, 7.568], [2.404, 1.98, 1.325], [0.301, 7.644, 8.663], [4.134, 0.122, 7.791], [5.992, 3.786, 4.34], [1.719, 5.522, 2.382], [6.615, 2.356, 8.239], [8.711, 8.013, 0.547], [3.684, 9.482, 0.423], [6.073, 6.019, 10.001], [1.116, 4.346, 9.874], [10.243, 5.085, 7.27], [4.488, 1.123, 3.734], [6.437, 9.376, 2.287], [5.268, 5.071, 7.152], [10.397, 8.063, 3.062], [7.427, 1.615, 2.998], [1.28, 9.381, 6.248], [8.6, 2.857, 5.713], [9.313, 10.473, 4.815]], "O": [[3.775, 2.973, 0.315], [1.041, 1.941, 2.697], [8.843, 1.956, 1.794], [1.053, 2.961, 0.479], [9.536, 6.447, 8.251], [8.884, 4.323, 1.037], [1.299, 5.671, 0.538], [9.119, 4.539, 6.018], [7.603, 6.96, 10.166], [6.553, 7.847, 3.131], [6.296, 4.882, 5.702], [8.47, 0.163, 3.327], [2.233, 8.064, 5.712], [7.96, 5.359, 3.645], [4.707, 9.15, 6.775], [8.185, 9.909, 6.132], [5.312, 3.54, 8.221], [5.161, 4.679, 3.069], [2.015, 2.375, 5.544], [0.152, 9.51, 2.119], [6.018, 0.456, 3.093], [8.371, 0.039, 8.748], [5.991, 4.639, 0.557], [6.714, 8.393, 8.173], [3.678, 10.244, 4.387], [10.464, 3.974, 8.596], [3.715, 2.21, 2.55], [2.502, 4.875, 4.0], [0.672, 10.405, 4.971], [3.309, 1.774, 8.207], [2.457, 10.353, 7.054], [9.732, 1.835, 4.931], [4.884, 8.91, 1.545], [9.36, 7.122, 1.956], [1.252, 5.714, 6.428], [2.282, 8.399, 0.452], [4.287, 6.598, 7.416], [0.181, 4.563, 2.73], [2.648, 4.513, 8.915], [1.232, 6.963, 3.392], [10.458, 8.632, 7.191], [4.224, 9.522, 9.217], [6.553, 5.661, 8.315], [10.265, 0.525, 0.162], [3.347, 6.13, 1.655], [7.899, 9.487, 1.159], [7.99, 7.009, 6.368], [3.63, 4.544, 6.465], [0.318, 1.393, 7.677], [5.855, 0.794, 7.808], [4.697, 2.629, 4.799], [2.483, 0.329, 0.687], [4.002, 7.186, 4.427], [4.572, 6.952, 9.897], [1.918, 6.95, 8.752], [8.035, 2.357, 7.245], [9.611, 8.506, 4.539], [6.42, 2.67, 1.943], [7.375, 2.698, 4.427], [10.213, 8.429, 10.114], [7.538, 2.53, 9.73]], "Zr": [[4.967, 6.752, 2.787], [9.432, 1.588, 9.043]]}}, "run_times": ["melt and quench on the learned potential PET-MAD-S 1.6 (with VASP's single points, to correct its pressure), 6 runs (101 atoms): 2,758 to 4,601 s each on 4 vCPUs (AMD EPYC, Intel Xeon).", "r²SCAN+rVV10 relaxation in VASP, 6 runs (101 atoms): 164 to 343 s each on 16 vCPUs (AMD EPYC, Intel Xeon).", "r²SCAN response to a field in VASP, 4 runs (101 atoms): 673 to 892 s each on 16 vCPUs (AMD EPYC).", "r²SCAN+rVV10 force constants in VASP, 4 runs (101 atoms): 389 to 681 s each on 16 vCPUs (AMD EPYC, Intel Xeon).", "r²SCAN+rVV10 elastic constants in VASP, 6 runs (101 atoms): 510 to 913 s each on 16 vCPUs (AMD EPYC, Intel Xeon).", "HSE06 levels in VASP, 4 runs (101 atoms): 102 to 152 s each on 16 vCPUs (AMD EPYC, Intel Xeon).", "r²SCAN optical spectrum in VASP, 4 runs (101 atoms): 292 to 553 s each on 16 vCPUs (AMD EPYC, Intel Xeon)."]}